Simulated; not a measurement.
{"formula": "Fe4Rh3Pd2", "space_group": "C2/m", "property": "magnetic ground state among collinear orders", "method": {"name": "r²SCAN", "program": "dft", "known_error": "On metals of V to Ni other than oxides and halides in our tests, it told rightly whether a magnet has a net moment or is an antiferromagnet in 82 of 96, made strong magnets' net moments 14% too large on average, and gave moments to 13 of 22 that have no magnetic order. Its competing phases and elements may have used any of our builds. Put on one zero, their energies agreed within 0.13 meV per atom in nine of ten, but about one magnetic run in fifty ended in another state."}, "notes": ["The moments are spins alone, and a site's is that within a sphere whose radius is about 0.4 of its atom's shortest bond.", "A label such as Fe1 counts that element's sites, in the structure's order.", "Moments that are too large can reverse the polarisation's sign, as they do in iron.", "r²SCAN puts the magnetic metals Cr, Fe and Co too low in energy beside many of their compounds, so one that has been made can seem unstable, most of all where that element is among its competing phases.", "In our tests r²SCAN made most magnetic metals' net moments too large, a few by over half. A weak moment can be several times too large, and even a large one may not be real."], "caution": "Some of these results are doubtful; see the notes after them.", "structure": {"cell": {"a": 7.929, "b": 4.007, "c": 7.87, "beta": 99.35}, "sites": [["Fe", "4i", 0.0063, 0, 0.3421], ["Fe", "4i", 0.3356, 0, 0.111], ["Rh", "2a", 0, 0, 0], ["Rh", "4i", 0.3353, 0, 0.4261], ["Pd", "4i", 0.3335, 0, 0.7815]], "relaxed_in": "r²SCAN", "starting_structure": "a calculated one from the Alexandria database"}, "values": {"magnetic_order": "ferromagnetic", "kind_of_order_is_decided_in_this_method": true, "net_moment_μB_per_formula_unit": 16.32, "magnetisation_T": 1.54, "site_moments_μB": {"Fe1": 3.29, "Fe2": 3.38, "Rh1": 0.92, "Rh2": 0.88, "Pd": 0.39}, "spin_polarisation_at_fermi_level_percent": -63, "list_of_orders": [{"order": "parallel spins", "energy_meV_per_magnetic_atom": 0}, {"order": "spins opposed in none of the Fe1–Fe1 pairs at 2.50 Å, all of the Fe2–Fe2 pairs at 2.85 Å, none of the Fe1–Fe2 pairs at 2.89 Å and all of the Fe2–Fe2 pairs at 3.37 Å", "energy_meV_per_magnetic_atom": 52}, {"order": "spins opposed in none of the Fe1–Fe1 pairs at 2.50 Å, half of the Fe2–Fe2 pairs at 2.85 Å, half of the Fe1–Fe2 pairs at 2.89 Å and none of the Fe2–Fe2 pairs at 3.37 Å", "energy_meV_per_magnetic_atom": 76}, {"order": "spins opposed in all of the Fe1–Fe1 pairs at 2.50 Å, none of the Fe2–Fe2 pairs at 2.85 Å, none of the Fe1–Fe2 pairs at 2.89 Å and none of the Fe2–Fe2 pairs at 3.37 Å", "energy_meV_per_magnetic_atom": 79}]}, "ground_state": {"method": "r²SCAN", "program": "dft", "energy_above_hull_meV_per_atom": 104}, "notes_on_the_results": {"notes": ["By their coarse meshes of k-points, the list's energies can be several meV off.", "The polarisation is averaged over about 0.1 eV, and is negative since it favours the minority spin.", "This is the lowest state found from 32 collinear starts. The list's distances and energies, per Fe, are from rougher runs with fewer k-points, on the structure relaxed from parallel spins. With the two compared states relaxed and with the full k-points, the best other state lies 48 meV per Fe higher. The list leaves out further states, from +82 up.", "The ground state leaves out spin–orbit coupling, which is strong on Rh, and can change or remove the moments, and with them the order and any gap."]}}